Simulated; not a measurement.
{"kind": "a ferroelectric domain wall's energy and its barrier to moving", "material": "LiTaO₃", "phase": "the lithium niobate structure (R3c, on hexagonal axes), whose non-polar parent is R-3c", "condition": "a bulk crystal strained across its polar axis, by −2% in both directions, with c relaxed, as in a film", "wall": "180° wall on (11-20), the Y wall", "method": "Plane-wave PAW DFT at 0 K, with no applied field and no zero-point energy, in our DFT code, whose builds are named with the runs below. The main method is r²SCAN+rVV10, on whose forces the structures were relaxed. The periodic cell has 110 sites and two walls, and is 28 Å long. Its first two vectors are the single domain's, and its third was free, under that domain's own stress, so that the energies are enthalpies. The two domains were joined at a plane and relaxed, from 2 starts. The learned potential PET-MAD then relaxed 45 shaken or shifted copies of one wall, and DFT tried 1 of the other forms that it found. The step is a climbing elastic band of 15 images, on which one wall moves by 2.51 Å to its next like place, everywhere at once. PET-MAD relaxed 4 starting paths, and DFT 1 of them, with steps that the potential proposed. Since the path can have several humps, each method's barrier is its highest single point among the images that lie over 60% of the way up its band, or up the main method's, less any that ties with the top. LDA and HSE06 may have a lower path of their own, or a higher point between two images. All that was done again in r²SCAN and PBEsol, each from its own relaxed crystal. The values in LDA and HSE06 are single points on the main method's structures, stretched to each one's own lattice, which tend to agree better than separate relaxations would. Our DFT code's energies are on a 4×4×1 k-mesh through Γ, where the relaxations and the images of the band had a coarser, shifted 2×4×1, on which a barrier and its field can be a tenth higher, at a cutoff of 540 eV (510 in HSE06). Its search for lower electronic states was on for each of those points, which were closed shells, without spin. A real wall moves far more easily, by small nuclei and with the help of heat.", "numerical_checks": "In a few early wurtzites and PbTiO₃, VASP's wall energies and barriers on the same structures lay within 3% of these. In 19 walls a search three times as wide changed no energy by over 0.1%, and lowered no barrier by over 3.4 mJ/m² (7%). In short cells of 17 wurtzites and PbTiO₃ the RPA's wall energies lay 3 to 14% over r²SCAN's, and its barriers within 9%. In AgI, CuI and CuBr its energies were 25 to 290% higher, and its barriers up to 41%. In nine fluorites its energies lay within 3%, but for the Pbca wall's, which were about 10 mJ/m² (35 to 71%) lower, and its barriers were up to 54% higher. In longer cells GaN's values moved by under 1%, and the energy and barrier of PbTiO₃'s 90° wall by 1.5 and 11%.", "series": ["The 180° wall on (11-20), the Y wall, in bulk LiTaO₃ that is strained across its polar axis, changing the biaxial strain"], "lab_check": "No measured barrier or binding energy was found, nor any directly measured wall energy, so those are unchecked. The main method met all three marks on walls' structure, which were set beforehand. Across LiNbO₃'s Y wall Nb's shift changes by 55.5 pm, against an imaged 55 (1% more), and goes from −90% to +90% in 4.8 Å, against 2.6 to 5.2 (arXiv:1807.06525). The Y wall is 11% lower than the X wall, and is the one that real domains favour (as quoted in arXiv:1611.02059).", "wall_energy_mJ_per_m2": {"r²SCAN+rVV10": 96.1, "r²SCAN": 93.2, "PBEsol": 79.6, "LDA": 75.5, "HSE06": 84.1}, "barrier_to_one_step_mJ_per_m2": {"r²SCAN+rVV10": 42.9, "r²SCAN": 37.7, "PBEsol": 35.0, "LDA": 42.8, "HSE06": 31.1}, "agreement": "The methods agree on the sign of the wall's energy, and span 21% of the largest value. The methods agree on the sign of the barrier, and span 28% of the largest value.", "frame": "The wall lies in the xy plane, with the domain A above it and B below, and a step moves it upwards, so that B grows. From the non-polar parent, A's cations are shifted against its anions towards +x, and B's towards −x, and at a 90° wall both towards +z as well. A row is a line of atoms along x.", "in_r²SCAN+rVV10": {"single_domain": {"lattice_Å": {"a": 5.014, "c": 13.94}, "tensile_stress_GPa": {"a": -5.4, "c": 0.0}, "change_of_polarisation_as_the_wall_passes_by_Berry_phases_µC_per_cm2": 132.2}, "expansion_across_the_wall_pm": 1, "offset_of_A's_Ta_lattice_from_B's_along_x_and_y_pm": [18, -1], "width_2ξ_of_a_tanh_profile_Å": 2.8, "largest_polar_shift_along_y_in_the_wall_Å": 0.04, "rows_across_the_wall": {"columns": "element, height above the wall (Å), shift along x (Å) from the middle of its 6 oxygens, or for Li of the triangle that it passes through", "rows": ["Ta -6.3 -0.200", "Li -6.3 -0.721", "Ta -3.7 -0.191", "Li -3.7 -0.700", "Ta -1.2 -0.114", "Li -1.2 -0.638", "Ta 1.3 0.115", "Li 1.3 0.638", "Ta 3.8 0.192", "Li 3.8 0.701", "Ta 6.3 0.203", "Li 6.3 0.718"]}, "bonds_and_charges": {"about": "An ion's neighbours are the counter-ions within 1.27 times the mean of its three shortest bonds.", "in_a_domain": {"Li": {"ions_by_number_of_neighbours": {"6": 2}, "shortest_mean_longest_bond_Å": [1.968, 2.1, 2.235], "least_and_most_Bader_charge": [0.9, 0.9]}, "Ta": {"ions_by_number_of_neighbours": {"6": 2}, "shortest_mean_longest_bond_Å": [1.901, 1.984, 2.068], "least_and_most_Bader_charge": [3.04, 3.04]}, "O": {"least_and_most_Bader_charge": [-1.32, -1.31]}}, "within_2.9_Å_of_the_wall": {"O": {"least_and_most_Bader_charge": [-1.36, -1.28]}, "Li": {"ions_by_number_of_neighbours": {"6": 4}, "shortest_mean_longest_bond_Å": [1.943, 2.112, 2.378], "least_and_most_Bader_charge": [0.9, 0.9]}, "Ta": {"ions_by_number_of_neighbours": {"6": 4}, "shortest_mean_longest_bond_Å": [1.918, 1.978, 2.05], "least_and_most_Bader_charge": [3.06, 3.06]}}, "the_same_at_the_top_of_the_step": {"O": {"least_and_most_Bader_charge": [-1.36, -1.28]}, "Li": {"ions_by_number_of_neighbours": {"3": 1, "6": 3}, "shortest_mean_longest_bond_Å": [1.874, 2.077, 2.389], "least_and_most_Bader_charge": [0.9, 0.9]}, "Ta": {"ions_by_number_of_neighbours": {"6": 4}, "shortest_mean_longest_bond_Å": [1.912, 1.977, 2.066], "least_and_most_Bader_charge": [3.05, 3.07]}}}, "step": {"wall's_area_in_the_cell_Å2": 40.4, "images'_energies_meV": [0, 14, 46, 81, 105, 114, 107, 94, 87, 96, 109, 114, 104, 78, 45, 14, 0], "share_of_the_step's_dipole_by_formal_charges": [0.0, 0.06, 0.11, 0.17, 0.24, 0.3, 0.37, 0.44, 0.51, 0.58, 0.65, 0.71, 0.78, 0.83, 0.89, 0.95, 1.0], "furthest_move": "Li, by 1.21 Å", "field_that_would_tilt_every_image_below_the_start_to_first_order_MV_per_cm": 5.5}}, "in_r²SCAN": {"lattice_Å": {"a": 5.035, "c": 13.973}, "tensile_stress_GPa": {"a": -5.3, "c": 0.0}, "change_of_polarisation_as_the_wall_passes_by_Berry_phases_µC_per_cm2": 131.5, "width_2ξ_Å": 2.8}, "in_PBEsol": {"lattice_Å": {"a": 5.036, "c": 13.947}, "tensile_stress_GPa": {"a": -5.0, "c": 0.0}, "change_of_polarisation_as_the_wall_passes_by_Berry_phases_µC_per_cm2": 127.9, "width_2ξ_Å": 2.8}, "band_edges": {"about": "On the k-mesh, with the potentials lined up in the middles of the domains.", "r²SCAN+rVV10": {"gap_of_a_single_domain_eV": 4.455, "gap_of_the_cell_with_walls_eV": 4.099, "shifts_of_its_valence_and_conduction_edges_eV": [0.05, -0.3]}, "HSE06": {"gap_of_a_single_domain_eV": 5.508, "gap_of_the_cell_with_walls_eV": 5.144, "shifts_of_its_valence_and_conduction_edges_eV": [0.06, -0.31]}}, "structure_in_r²SCAN+rVV10": {"about": "The atoms within 5.5 Å of the plane where the domains were joined, in Å.", "cell": [[13.94, 0.0, 0.0], [-4.647, 2.895, 0.0], [4.647, 1.447, 27.599]], "atoms": ["O 3.393 1.552 -5.396", "O -1.251 1.273 -5.322", "O 1.078 -0.183 -4.743", "O 5.721 0.101 -4.632", "O 10.364 -0.123 -4.446", "Li 7.347 1.391 -3.767", "Li 0.365 1.372 -3.770", "Ta 4.363 1.369 -3.769", "Ta -2.610 1.368 -3.770", "O 3.389 -0.116 -3.096", "O 12.687 0.114 -2.902", "O 3.387 2.708 -2.795", "O 5.701 1.282 -2.209", "O 10.338 1.568 -2.155", "O 1.063 1.345 -1.932", "Li 2.666 -0.030 -1.288", "Li 9.654 -0.035 -1.283", "Ta -0.251 -0.020 -1.252", "Ta 6.722 -0.033 -1.256", "O 8.025 1.354 -0.606", "O 3.279 1.540 -0.321", "O -1.375 1.266 -0.350", "O -3.681 2.669 0.316", "O 5.621 0.049 0.345", "O 5.515 2.856 0.602", "Li 8.531 1.348 1.278", "Li 1.580 1.345 1.282", "Ta 4.497 1.335 1.248", "Ta 11.466 1.347 1.251", "O -1.464 2.864 1.927", "O 12.487 0.033 2.204", "O 3.200 2.642 2.149", "O 5.499 1.201 2.896", "O 10.155 1.500 2.792", "O 0.856 1.429 3.090", "Li -0.763 2.838 3.766", "Li 6.192 2.815 3.764", "Ta 9.179 2.838 3.764", "Ta 2.209 2.839 3.766", "O 7.820 1.439 4.439", "O 3.165 1.496 4.735", "O 12.468 1.214 4.629", "O 10.144 2.656 5.396", "O 0.846 2.938 5.312"]}, "run_times": ["r²SCAN+rVV10 relaxation of the unit cell in our DFT code, with starts or steps proposed by the learned potential PET-MAD, and its Berry phases, 2 runs (10 atoms): 64 to 69 s each on 8 vCPUs (AMD EPYC).", "r²SCAN+rVV10 relaxations and elastic bands of a clean wall in our DFT code, with starts or steps proposed by the learned potential PET-MAD (110 atoms): 1,994 s on 16 vCPUs (Intel Xeon).", "r²SCAN+rVV10 elastic band in our DFT code, repeated with more images, with starts or steps proposed by the learned potential PET-MAD (110 atoms): 1,326 s on 16 vCPUs (Intel Xeon).", "r²SCAN+rVV10 single points in our DFT code, with a search for lower electronic states (110 atoms): 1,803 s on 16 vCPUs (AMD EPYC).", "LDA relaxation of the unit cell in our DFT code, with starts or steps proposed by the learned potential PET-MAD, and its Berry phases, 2 runs (10 atoms): 52 to 68 s each on 8 vCPUs (AMD EPYC).", "LDA single points in our DFT code, with a search for lower electronic states (110 atoms): 592 s on 16 vCPUs (AMD EPYC).", "HSE06 relaxation of the unit cell in our DFT code, with starts or steps proposed by the learned potential PET-MAD, 2 runs (10 atoms): 95 to 141 s each on 8 vCPUs (AMD EPYC).", "HSE06 single points in our DFT code, with a search for lower electronic states (110 atoms): 317 s on one H100.", "r²SCAN relaxation of the unit cell in our DFT code, with starts or steps proposed by the learned potential PET-MAD, and its Berry phases, 2 runs (10 atoms): 69 to 80 s each on 8 vCPUs (AMD EPYC).", "r²SCAN relaxations and elastic bands of a clean wall in our DFT code, with starts or steps proposed by the learned potential PET-MAD (110 atoms): 1,801 s on 16 vCPUs (Intel Xeon).", "r²SCAN elastic band in our DFT code, repeated with more images, with starts or steps proposed by the learned potential PET-MAD (110 atoms): 1,137 s on 16 vCPUs (AMD EPYC).", "r²SCAN single points in our DFT code, with a search for lower electronic states (110 atoms): 1,639 s on 16 vCPUs (AMD EPYC).", "PBEsol relaxation of the unit cell in our DFT code, with starts or steps proposed by the learned potential PET-MAD, and its Berry phases, 2 runs (10 atoms): 59 to 60 s each on 8 vCPUs (AMD EPYC).", "PBEsol relaxations and elastic bands of a clean wall in our DFT code, with starts or steps proposed by the learned potential PET-MAD (110 atoms): 1,085 s on 16 vCPUs (Intel Xeon).", "PBEsol elastic band in our DFT code, repeated with more images, with starts or steps proposed by the learned potential PET-MAD (110 atoms): 817 s on 16 vCPUs (AMD EPYC).", "PBEsol single points in our DFT code, with a search for lower electronic states (110 atoms): 549 s on 16 vCPUs (Intel Xeon)."]}